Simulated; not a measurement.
{"formula": "Ca4BiSbS", "space_group": "Cmcm", "property": "refractive index and optical absorption", "method": {"name": "r²SCAN with spin–orbit coupling, by independent particles, with the shift that would give HSE06's gap without the coupling, and without excitons, local fields or phonons", "program": "dft", "known_error": "In our tests it missed 15 measured gaps of compounds of Tl, Pb or Bi by 0.4 eV on average, mostly too low, and eight refractive indices were 4% too high."}, "notes": ["Each transition is smeared by 0.1 eV, which limits how well an onset is placed.", "The remaining notes are on the crystal's structure and ground state.", "Without spin–orbit coupling, the gap in r²SCAN+rVV10 of a compound of Pb, Bi or Po can be far wider than the real one, as it is in PbTe and Bi₂Te₃.", "With spin–orbit coupling a gap in r²SCAN+rVV10 is usually too narrow, so it needn't be nearer the real one than the gap without."], "caution": "Some of these results are doubtful; see the notes after them.", "values": {"refractive_index_at_long_wavelengths": 2.99, "electronic_permittivity": 8.96, "refractive_index_at_589_nm": 3.62, "refractive_index_at_589_nm_by_polarisation": {"along a": 3.65, "along b": 3.57, "along c": 3.66}, "birefringence_at_long_wavelengths": 0.191, "birefringence_at_589_nm": 0.094, "abbe_number": null, "onset_of_direct_absorption_at_1_per_μm_eV": 1.42, "onset_above_band_gap_eV": 0.34, "onset_of_direct_absorption_at_10_per_μm_eV": 1.86, "direct_absorption_at_589_nm_per_μm": 16, "efficiency_of_an_ideal_solar_cell_0.5_μm_thick_by_direct_absorption_percent": 24.2}, "structure": {"cell": {"a": 7.269, "b": 16.442, "c": 7.266}, "sites": [["Ca", "4c", 0, 0.0736, 0.25], ["Ca", "4c", 0, 0.4229, 0.25], ["Ca", "8d", 0.25, 0.25, 0], ["Bi", "4c", 0, 0.6135, 0.25], ["Sb", "4c", 0, 0.8842, 0.25], ["S", "4c", 0, 0.2486, 0.25]], "relaxed_in": "r²SCAN+rVV10", "starting_structure": "a calculated one from the Alexandria database"}, "ground_state": {"method": "r²SCAN+rVV10", "program": "dft", "energy_above_hull_meV_per_atom": 81, "magnetic_order": "none"}, "notes_on_the_results": {"notes": ["Every transition is moved up by 0.26 eV, which without the coupling would make the least direct gap 1.50 eV, as in HSE06. The coupling narrows r²SCAN's least direct gap by 0.30 eV, to 0.94 eV, which the shift makes 1.20 eV. It narrows r²SCAN's band gap by 0.30 eV, and the same change turns the 1.38 eV in HSE06 into 1.08 eV.", "Some polarisation reaches 1 per μm at 1.39 eV, and at 1.55 eV all of them do, a spread of 0.16 eV. By axis, it is first reached at 1.39 eV along a, 1.55 eV along b and 1.39 eV along c.", "Up to 8 eV, the mean ε₂, smoothed by 0.1 eV, has peaks of 11 at 2.9 eV, 13 at 3.6 eV and 11 at 4.3 eV.", "Light of 589 nm lies above the direct gap, so the index there is the real part of a complex one, which we haven't tested and which can change fast with the wavelength. The mean index rises by 0.0605 from 656 to 486 nm, for an Abbe number of 43.3, which doesn't count, since the crystal absorbs at or near those wavelengths.", "Sunlight (AM1.5G) offers 44.5 mA/cm² above the band gap of 1.08 eV, of which a film 500 nm thick on a mirror, with no reflection at its front, absorbs 33.5 by direct transitions. With only the radiative loss of a perfect absorber with that gap, a film's efficiency would be 24.2%.", "Without the coupling, by the same functional and shift, absorption would reach 1 per μm at 1.74 eV, which is 0.36 eV above its band gap of 1.38 eV; the spread between polarisations would be 0.09 eV; at 589 nm the absorption would be 13 per μm and the index 3.86; a film's efficiency would be 22.1%."]}, "run_times": {"this_property": ["r²SCAN single point, 2 runs (14 atoms): 16 s (36 k-points) and 23 s (90 k-points) on 4 vCPUs (AMD EPYC).", "r²SCAN single point with band energies (14 atoms, 36 k-points, bands at 33 k-points): 12 s on 16 vCPUs (AMD EPYC).", "r²SCAN single point with band energies (14 atoms, 36 k-points, bands at 8 k-points): 18 s on 4 vCPUs (AMD EPYC).", "HSE06 single point with band energies (14 atoms, 36 k-points, bands at 1 k-point): 24 s on 16 vCPUs (AMD EPYC).", "r²SCAN+SOC single point with band energies (14 atoms, 36 k-points, with a search for the band edges over many further k-points): 19 s on 16 vCPUs (AMD EPYC).", "r²SCAN+SOC single point with independent-particle optics (14 atoms, 162 k-points, 1,296-point k-mesh for the optics, 384 bands): 16 min on 16 vCPUs (AMD EPYC).", "r²SCAN single point with independent-particle optics (14 atoms, 162 k-points, 1,296-point k-mesh for the optics, 192 bands): 85 s on 16 vCPUs (AMD EPYC).", "r²SCAN single point with independent-particle optics (14 atoms, 36 k-points, 192 bands, k·p interpolation between the k-points): 2.6 min on 4 vCPUs (AMD EPYC).", "Together these used 5.1 vCPU-hours."]}}